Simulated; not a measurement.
{"formula": "CoSb3", "space_group": "Im-3", "property": "the electronic and static permittivities, Born charges and optical vibrations at Γ", "method": {"name": "the dielectric response, starting from the crystal as relaxed in PBE+U (U = 3.32 eV on Co)", "program": "our DFT code", "as_run": ["Our DFT code calculated the response to a field and the vibrations at Γ by perturbation theory in PBE+U, for the relaxed crystal. The k-mesh may be coarse for the vibrations. It wasn't refined further, since a small error in their forces would change the static permittivity by under 4%."], "in_general": "Perturbation theory gives the electronic permittivity and, except in most magnets, the Born charges. Where it can't take the ground state's functional, another stands in. Harmonic vibrations give the ions' part. Against measurements, r²SCAN's electronic permittivity was typically 5% off (HSE06's 2%), at worst 31% high or 66% low, and the top frequency 3%. Across 120 crystals, r²SCAN's static permittivity was typically 4% off below 20, and 21% above. Our DFT code gives the electrons' response and force constants. A repeat uses VASP. Our own scripts take slopes where runs give only forces or Berry phases, impose symmetry and sum rules, find the modes, and apply Gonze and Lee's formulas.", "caveats": ["In our tests r²SCAN's ε∞ was 7% above measurement in GaAs, but 29% in Cu₂O, whose band edge has d states."]}, "caution": "Some of these results are doubtful; see the notes after them.", "structure": {"cell": {"a": 9.112}, "sites": [["Co", "8c", 0.25, 0.25, 0.25], ["Sb", "24g", 0, 0.1589, 0.3342]], "relaxed_in": "PBE+U (U = 3.32 eV on Co)", "starting_structure": "a measured one from the Crystallography Open Database"}, "values": {"electronic_permittivity": null, "static_permittivity": null, "refractive_index": null, "birefringence": null, "lowest_optical_vibration_at_Γ_in_cm⁻¹": null, "highest_vibration_at_Γ_without_the_longitudinal_shift_in_cm⁻¹": null, "highest_vibration_at_Γ_with_the_longitudinal_shift_in_cm⁻¹": null}, "notes_on_the_results": {"notes": ["Our DFT code calculated the response to a field and the vibrations at Γ by perturbation theory in PBE+U, for the relaxed crystal. The k-mesh may be coarse for the vibrations. It wasn't refined further, since a small error in their forces would change the static permittivity by under 4%.", "This tool's values are printed only as calculated, and are too unsure to count as results. In PBE+U the least direct gap is only 0.13 eV, which is under the limit that we set for relying on the response to a field. The response to a field didn't converge with the k-points. Our DFT code puts the error of ε∞ at 35.", "Electronic permittivity ε∞, with the ions held: 32.83. Well below the gap and above the vibrations, the mean gives a refractive index of 5.730. In PBE+U, whose gaps are usually too narrow, the least direct gap is only 0.13 eV, so the index and the figures that follow from it may be too large. In our tests r²SCAN's ε∞ was 7% above measurement in GaAs, but 29% in Cu₂O, whose band edge has d states.", "Born charges in e, as means over directions: Co −5.52 (principal values −5.93, −5.93 and −4.71), Sb +1.84 (principal values +1.24, +1.57 and +2.71).", "Static permittivity, with the ions free and the cell held: 40.2. Of the 7.35 that the ions add to the mean, 2.32 comes from the vibration at 235 cm⁻¹ (kinetic energy 87% Co and 13% Sb), 2.28 from that at 113 cm⁻¹ (90% Sb and 10% Co) and 1.57 from that at 261 cm⁻¹ (84% Co and 16% Sb). The polar vibrations' mean frequency, weighted by what each adds and taken over inverse squares, is 164 cm⁻¹.", "Optical vibrations at Γ, without the longitudinal shift, run from 77 to 261 cm⁻¹, and number 45. The lowest one's kinetic energy is 98% Sb, and the highest one's 84% Co and 16% Sb. With the field that a long polar wave brings, the highest frequency in any direction is 271 cm⁻¹."], "on_the_method": {"caveats": ["This tool's values are printed only as calculated, and are too unsure to count as results.", "In PBE+U, whose gaps are usually too narrow, the least direct gap is only 0.13 eV, so the index and the figures that follow from it may be too large."]}}, "run_times": {"this_calculation": ["Our DFT code, PBE+U DFPT Γ-point phonons, permittivity and Born charges with their ground state (16 atoms, 5×5×5 k-mesh, 10×10×10 k-mesh for the field's response in a reduced basis): 6.8 min on 16 vCPUs (AMD EPYC).", "Our DFT code, PBE+U DFPT permittivity and Born charges with their ground state (16 atoms, 8×8×8 k-mesh, 12×12×12 k-mesh for the field's response in a reduced basis): 6.6 min on 32 vCPUs (AMD EPYC).", "Together these used 5.3 vCPU-hours."]}}